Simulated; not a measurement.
{"series": "recombinative desorption, as the reaction changes (crystal: GaN; face: (0001); cover of the other sites: H; site: two neighbouring top atoms; site's atoms: In and Ga)", "what_changes": "the reaction", "about": "These values are gathered from the members' own records, and the series may have further members that aren't given here. A pair of members is compared in the methods that have both. The methods disagree on it if two put it in opposite orders, each by more than any stated margin, and it's otherwise too close to tell if one is within that margin. Signs are counted likewise. A percentage is null where the mean size is within the margin. Agreement between methods doesn't show that they're right.", "quantities": [{"quantity": "the barrier from the lowest earlier minimum on the surface to the saddle, in eV", "methods_and_checks": ["Plane-wave PAW DFT on slabs in the DFT code, with no zero-point terms. A learned potential proposed the structures, r²SCAN+rVV10 converged them, and any other method is a single point on those. This sort of step missed our check against measurements. Against 6 measured barriers to the desorption of H₂ from Si, Ge and diamond, and of HCl and HBr from Ge, with zero-point terms added and the lowest of our mechanisms for each, r²SCAN+rVV10 was off by 0.33 eV on average (15% of their mean size), and too high in 4. On the same structures the error was 0.34 eV (15%) in HSE06-D3(BJ), 0.43 eV (19%) in rev-vdW-DF2, 0.49 eV (21%) in RPBE. Of 8 differences over 0.3 eV between those cases, r²SCAN+rVV10 had the right sign in 8, and was off by 0.63 eV (39%) on average. Most of the references rest on desorption peaks with an assumed prefactor, and are uncertain by about 15%. The largest misses, on diamond, are each for one mechanism. RPBE has no dispersion term, so can put a state that dispersion binds, as it does a large adsorbed molecule, far too high. The methods' agreement is therefore also counted without it."], "members": [{"member": "CH₃* + H* → CH₄(g), at two neighbouring top atoms (In–CH₃ and Ga–H), with one top atom in four uncovered", "r²SCAN+rVV10": 2.59, "HSE06-D3(BJ)": 2.7, "rev-vdW-DF2": 2.39, "RPBE": 2.45, "ωB97M-V": 2.94}, {"member": "H* + H* → H₂(g), at two neighbouring top atoms (In–H and Ga–H), with one top atom in four uncovered", "r²SCAN+rVV10": 1.49, "HSE06-D3(BJ)": 1.57, "rev-vdW-DF2": 1.26, "RPBE": 1.27, "ωB97M-V": 1.82}, {"member": "NH₂* + H* → NH₃(g), at two neighbouring top atoms (In–NH₂ and Ga–H), with one top atom in four uncovered", "note": "Its own record lists a doubt.", "r²SCAN+rVV10": 2.04, "HSE06-D3(BJ)": 2.11, "rev-vdW-DF2": 1.83, "RPBE": 1.84}], "agreement": {"margin": 0.03, "all methods but RPBE": {"on_each_member's_sign": {"agree": 3, "disagree": 0}, "on_each_pair's_order": {"agree": 3, "disagree": 0}}, "all methods": {"on_each_member's_sign": {"agree": 3, "disagree": 0}, "on_each_pair's_order": {"agree": 3, "disagree": 0}}, "HSE06-D3(BJ) against r²SCAN+rVV10": {"on_each_member's_sign": {"agree": 3, "disagree": 0}, "on_each_pair's_order": {"agree": 3, "disagree": 0}, "mean_difference": 0.0867, "mean_absolute_difference_as_percent_of_the_mean_size": 4.2, "mean_absolute_difference_in_changes_between_members_as_percent_of_their_mean_size": 3.6}, "rev-vdW-DF2 against r²SCAN+rVV10": {"on_each_member's_sign": {"agree": 3, "disagree": 0}, "on_each_pair's_order": {"agree": 3, "disagree": 0}, "mean_difference": -0.213, "mean_absolute_difference_as_percent_of_the_mean_size": 10.5, "mean_absolute_difference_in_changes_between_members_as_percent_of_their_mean_size": 2.7}, "ωB97M-V against r²SCAN+rVV10": {"on_each_member's_sign": {"agree": 2, "disagree": 0}, "on_each_pair's_order": {"agree": 1, "disagree": 0}, "mean_difference": 0.34, "mean_absolute_difference_as_percent_of_the_mean_size": 16.7, "mean_absolute_difference_in_changes_between_members_as_percent_of_their_mean_size": 1.8}, "RPBE against r²SCAN+rVV10": {"on_each_member's_sign": {"agree": 3, "disagree": 0}, "on_each_pair's_order": {"agree": 3, "disagree": 0}, "mean_difference": -0.187, "mean_absolute_difference_as_percent_of_the_mean_size": 9.2, "mean_absolute_difference_in_changes_between_members_as_percent_of_their_mean_size": 7.3}}}, {"quantity": "the largest rise on the whole way from the reactants to the products, any desorption included, in eV", "methods_and_checks": ["Plane-wave PAW DFT on slabs in the DFT code, with no zero-point terms. A learned potential proposed the structures, r²SCAN+rVV10 converged them, and any other method is a single point on those. This sort of step missed our check against measurements. Against 6 measured barriers to the desorption of H₂ from Si, Ge and diamond, and of HCl and HBr from Ge, with zero-point terms added and the lowest of our mechanisms for each, r²SCAN+rVV10 was off by 0.33 eV on average (15% of their mean size), and too high in 4. On the same structures the error was 0.34 eV (15%) in HSE06-D3(BJ), 0.43 eV (19%) in rev-vdW-DF2, 0.49 eV (21%) in RPBE. Of 8 differences over 0.3 eV between those cases, r²SCAN+rVV10 had the right sign in 8, and was off by 0.63 eV (39%) on average. Most of the references rest on desorption peaks with an assumed prefactor, and are uncertain by about 15%. The largest misses, on diamond, are each for one mechanism. RPBE has no dispersion term, so can put a state that dispersion binds, as it does a large adsorbed molecule, far too high. The methods' agreement is therefore also counted without it."], "members": [{"member": "CH₃* + H* → CH₄(g), at two neighbouring top atoms (In–CH₃ and Ga–H), with one top atom in four uncovered", "r²SCAN+rVV10": 2.59, "HSE06-D3(BJ)": 2.7, "rev-vdW-DF2": 2.39, "RPBE": 2.45, "ωB97M-V": 2.94}, {"member": "H* + H* → H₂(g), at two neighbouring top atoms (In–H and Ga–H), with one top atom in four uncovered", "r²SCAN+rVV10": 1.6, "HSE06-D3(BJ)": 1.67, "rev-vdW-DF2": 1.26, "RPBE": 1.27, "ωB97M-V": 1.82}, {"member": "NH₂* + H* → NH₃(g), at two neighbouring top atoms (In–NH₂ and Ga–H), with one top atom in four uncovered", "note": "Its own record lists a doubt.", "r²SCAN+rVV10": 2.18, "HSE06-D3(BJ)": 2.15, "rev-vdW-DF2": 1.83, "RPBE": 1.84}], "agreement": {"margin": 0.03, "all methods but RPBE": {"on_each_member's_sign": {"agree": 3, "disagree": 0}, "on_each_pair's_order": {"agree": 3, "disagree": 0}}, "all methods": {"on_each_member's_sign": {"agree": 3, "disagree": 0}, "on_each_pair's_order": {"agree": 3, "disagree": 0}}, "HSE06-D3(BJ) against r²SCAN+rVV10": {"on_each_member's_sign": {"agree": 3, "disagree": 0}, "on_each_pair's_order": {"agree": 3, "disagree": 0}, "mean_difference": 0.05, "mean_absolute_difference_as_percent_of_the_mean_size": 3.3, "mean_absolute_difference_in_changes_between_members_as_percent_of_their_mean_size": 14.1}, "rev-vdW-DF2 against r²SCAN+rVV10": {"on_each_member's_sign": {"agree": 3, "disagree": 0}, "on_each_pair's_order": {"agree": 3, "disagree": 0}, "mean_difference": -0.297, "mean_absolute_difference_as_percent_of_the_mean_size": 14.0, "mean_absolute_difference_in_changes_between_members_as_percent_of_their_mean_size": 15.2}, "ωB97M-V against r²SCAN+rVV10": {"on_each_member's_sign": {"agree": 2, "disagree": 0}, "on_each_pair's_order": {"agree": 1, "disagree": 0}, "mean_difference": 0.285, "mean_absolute_difference_as_percent_of_the_mean_size": 13.6, "mean_absolute_difference_in_changes_between_members_as_percent_of_their_mean_size": 13.1}, "RPBE against r²SCAN+rVV10": {"on_each_member's_sign": {"agree": 3, "disagree": 0}, "on_each_pair's_order": {"agree": 3, "disagree": 0}, "mean_difference": -0.27, "mean_absolute_difference_as_percent_of_the_mean_size": 12.7, "mean_absolute_difference_in_changes_between_members_as_percent_of_their_mean_size": 20.2}}}, {"quantity": "the reaction energy, in eV", "methods_and_checks": ["Plane-wave PAW DFT on slabs in the DFT code, with no zero-point terms. A learned potential proposed the structures, r²SCAN+rVV10 converged them, and any other method is a single point on those. This sort of step missed our check against measurements. Against 6 measured barriers to the desorption of H₂ from Si, Ge and diamond, and of HCl and HBr from Ge, with zero-point terms added and the lowest of our mechanisms for each, r²SCAN+rVV10 was off by 0.33 eV on average (15% of their mean size), and too high in 4. On the same structures the error was 0.34 eV (15%) in HSE06-D3(BJ), 0.43 eV (19%) in rev-vdW-DF2, 0.49 eV (21%) in RPBE. Of 8 differences over 0.3 eV between those cases, r²SCAN+rVV10 had the right sign in 8, and was off by 0.63 eV (39%) on average. Most of the references rest on desorption peaks with an assumed prefactor, and are uncertain by about 15%. The largest misses, on diamond, are each for one mechanism. RPBE has no dispersion term, so can put a state that dispersion binds, as it does a large adsorbed molecule, far too high. The methods' agreement is therefore also counted without it."], "members": [{"member": "CH₃* + H* → CH₄(g), at two neighbouring top atoms (In–CH₃ and Ga–H), with one top atom in four uncovered", "r²SCAN+rVV10": 1.26, "HSE06-D3(BJ)": 1.33, "rev-vdW-DF2": 0.93, "RPBE": 0.49, "ωB97M-V": 1.41}, {"member": "H* + H* → H₂(g), at two neighbouring top atoms (In–H and Ga–H), with one top atom in four uncovered", "r²SCAN+rVV10": 1.6, "HSE06-D3(BJ)": 1.67, "rev-vdW-DF2": 1.24, "RPBE": 1.0, "ωB97M-V": 1.75}, {"member": "NH₂* + H* → NH₃(g), at two neighbouring top atoms (In–NH₂ and Ga–H), with one top atom in four uncovered", "note": "Its own record lists a doubt.", "r²SCAN+rVV10": 2.18, "HSE06-D3(BJ)": 2.15, "rev-vdW-DF2": 1.75, "RPBE": 1.14}], "agreement": {"margin": 0.03, "all methods but RPBE": {"on_each_member's_sign": {"agree": 3, "disagree": 0}, "on_each_pair's_order": {"agree": 3, "disagree": 0}}, "all methods": {"on_each_member's_sign": {"agree": 3, "disagree": 0}, "on_each_pair's_order": {"agree": 3, "disagree": 0}}, "HSE06-D3(BJ) against r²SCAN+rVV10": {"on_each_member's_sign": {"agree": 3, "disagree": 0}, "on_each_pair's_order": {"agree": 3, "disagree": 0}, "mean_difference": 0.0367, "mean_absolute_difference_as_percent_of_the_mean_size": 3.4, "mean_absolute_difference_in_changes_between_members_as_percent_of_their_mean_size": 10.9}, "rev-vdW-DF2 against r²SCAN+rVV10": {"on_each_member's_sign": {"agree": 3, "disagree": 0}, "on_each_pair's_order": {"agree": 3, "disagree": 0}, "mean_difference": -0.373, "mean_absolute_difference_as_percent_of_the_mean_size": 22.2, "mean_absolute_difference_in_changes_between_members_as_percent_of_their_mean_size": 10.9}, "ωB97M-V against r²SCAN+rVV10": {"on_each_member's_sign": {"agree": 2, "disagree": 0}, "on_each_pair's_order": {"agree": 1, "disagree": 0}, "mean_difference": 0.15, "mean_absolute_difference_as_percent_of_the_mean_size": 10.5, "mean_absolute_difference_in_changes_between_members_as_percent_of_their_mean_size": 0.0}, "RPBE against r²SCAN+rVV10": {"on_each_member's_sign": {"agree": 3, "disagree": 0}, "on_each_pair's_order": {"agree": 3, "disagree": 0}, "mean_difference": -0.803, "mean_absolute_difference_as_percent_of_the_mean_size": 47.8, "mean_absolute_difference_in_changes_between_members_as_percent_of_their_mean_size": 47.8}}}]}